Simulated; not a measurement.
{"formula": "NdGdOs2P2O2", "space_group": "P4mm", "property": "band gap", "method": {"name": "HSE06, without phonons or spin–orbit coupling", "program": "our DFT code", "known_error": "In our tests HSE06 left no gap in two magnets that are measured to have one of about 1 eV or more."}, "notes": ["The calculation keeps the crystal's symmetry, so it could miss a gap that needs orbitals or charges to order, or atoms to pair.", "The remaining notes are on the crystal's structure and ground state.", "Nd is calculated as trivalent, with its 4f electrons held in the core, so their moment and levels are left out. Its PAW file is pslibrary's, regenerated with an added f projector that was set by agreement with VASP.", "The ground state's values with spin–orbit coupling are our DFT code's without it, plus the changes that VASP finds in r²SCAN, since our DFT code can't add it with our PAW files that hold 4f electrons in the core.", "r²SCAN can choose the wrong magnetic order in a metal."], "caution": "The crystal's structure or ground state is in some doubt; see the notes after the results.", "values": {"band_gap_eV": 0.0}, "structure": {"cell": {"a": 4.013, "c": 8.167}, "sites": [["Nd", "1a", 0, 0, 0], ["Gd", "1b", 0.5, 0.5, 0.2795], ["Os", "2c", 0.5, 0, 0.6388], ["P", "1a", 0, 0, 0.4929], ["P", "1b", 0.5, 0.5, 0.7859], ["O", "2c", 0.5, 0, 0.1472]], "relaxed_in": "r²SCAN", "starting_structure": "a calculated one from the Open Quantum Materials Database"}, "ground_state": {"method": "r²SCAN", "program": "our DFT code", "energy_above_hull_meV_per_atom": 1, "band_gap_eV": 0.0, "band_gap_with_spin_orbit_eV": 0.0, "magnetic_order_without_the_4f_moments_of_Nd": "antiferromagnetic", "kind_of_order_is_decided_in_this_method": false}, "notes_on_the_results": {"notes": ["The valence and conduction bands overlap, by at least 0.21 eV.", "The remaining notes are on the crystal's structure and ground state.", "The magnetic order is undecided, since the lowest states are too close to rank with confidence.", "The ground state's bands, in r²SCAN, touch or overlap only slightly, and that functional can close a real gap."]}, "run_times": {"this_property": ["Our DFT code, HSE06 single point with band energies, 2 runs (16 atoms, 64 k-points, bands at 6 k-points, spin-polarised): 5.7 to 9.7 min each on 16 vCPUs.", "Our DFT code, PBEsol+U single point, 2 runs (16 atoms, 18 k-points, spin-polarised): 14 to 23 s each on 4 vCPUs (Intel Xeon).", "Our DFT code, PBEsol+U search for the lowest filling of the orbitals (16 atoms, 18 k-points, spin-polarised, light settings): 27 s on 4 vCPUs (Intel Xeon).", "Together these used 4.2 vCPU-hours."]}}